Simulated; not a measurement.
{"formula": "CuMnCrO4", "space_group": "Imma", "property": "surface energy and band edges", "of": {"face": "(1 1 0)", "terminations": ["MnCrO2, with 2 O at 0.17 Å beneath it as cut", "Cu, with 2 O at 0.91 Å beneath it as cut"]}, "method": {"name": "r²SCAN on a slab, with HSE06 for the band edges that are marked so", "program": "dft", "known_error": "Magnets with a gap are untested, and on ten faces of other crystals ionisation energies were on average 0.8 eV too low in r²SCAN and 0.4 eV off in HSE06, and up to 1.7 and 1.1 too low."}, "notes": ["The slab was started in the crystal's magnetic order, and no other was tried at the face.", "The band edges given are the crystal's own.", "The surface stress is rough: in our test on one face of a metal, it went from 0.8 to 1.9 N/m with the mesh and the thickness.", "The moments are sizes, for each element's outermost atoms, however deep those lie. Each is within a sphere whose radius is about 0.4 of its atom's shortest bond, so a change in that bond at the face changes the value by that alone.", "The slab's two sides differ, so its energy and stress are their means, and any pair of numbers is in the order of the terminations.", "In r²SCAN+U (U = 1.7 eV on Mn and 1 eV on Cr) the crystal is a metal. Here it's relaxed and cut without the U, which our slabs keep only for closed shells, or for magnets with a clear gap. The slab's d or f electrons may still have settled in other orbitals than the crystal's, which isn't checked directly.", "The slab's atoms weren't shaken in DFT, so any distortion that orders the orbitals at the face may have been missed. In our tests with a U on six faces whose ions have a choice of orbitals, shaking lowered two surface energies, by 12 and 23%.", "The slab is bare and stoichiometric. A learned potential (PET-OMat) chose its cut and starting positions, from which r²SCAN relaxed it, with its middle held. A reconstruction may have been missed.", "The remaining notes are on the crystal's structure and ground state.", "r²SCAN can choose the wrong magnetic order, or give one to a crystal that really has none."], "caution": "Some of these results are doubtful; see the notes after them.", "structure": {"cell": {"a": 5.866, "b": 5.826, "c": 8.266}, "sites": [["Cu", "4e", 0, 0.25, 0.6233], ["Mn", "4a", 0, 0, 0], ["Cr", "4c", 0.25, 0.25, 0.25], ["O", "8h", 0, 0.0227, 0.2312], ["O", "8i", 0.22, 0.25, 0.0096]], "relaxed_in": "r²SCAN", "starting_structure": "a calculated one from the Alexandria database", "slab": {"atoms": 140, "thickness_A": 20.7, "surface_cell": {"a": 8.27, "b": 8.27, "gamma": 90.0}}}, "values": {"mean_surface_energy_J_per_m2": 1.2, "ionisation_energy_eV": [5.07, 4.44], "electron_affinity_eV": [4.62, 3.99], "ionisation_energy_hse06_eV": [5.54, 4.56], "electron_affinity_hse06_eV": [4.59, 3.61], "work_function_eV": [4.98, 4.34], "mean_tensile_surface_stress_averaged_over_directions_N_per_m": -0.8, "outer_atoms_move_out_from_slab_middle_A": [{"O": {"least": -0.16, "greatest": -0.06}, "Mn": -0.06, "Cr": -0.21}, {"Cu": -0.64}], "moment_within_spheres_of_topmost_atoms_μB": [{"Mn": 3.12, "Cr": 2.2}, {"Mn": 3.1, "Cr": 2.22}], "their_moment_within_spheres_in_the_crystal_μB": [{"Mn": 2.69, "Cr": 2.36}, {"Mn": 2.69, "Cr": 2.36}]}, "ground_state": {"method": "r²SCAN", "program": "dft", "energy_above_hull_meV_per_atom": 0, "magnetic_order": "antiferromagnetic"}, "notes_on_the_results": {"notes": ["The slab has no gap. That may be because its faces have states of their own or charge passes between them, but also because its d or f electrons have filled other orbitals than in the crystal, so all its values are doubtful.", "HSE06 was run on a mesh that is coarse for a slab with no gap, so its band edges are less sure.", "HSE06 changes the step in potential across the face by 0.5 eV, far more than usual, so its band edges are less sure.", "The surface stress isn't converged with thickness: a thinner slab gives -0.5 N/m.", "The cut breaks 5.9 Cr–O (1.98 Å), 5.9 Cu–O (1.98 to 1.99 Å) and 5.9 Mn–O (1.94 to 1.95 Å) bonds per nm², for the two new faces together.", "Another cut of this face gives 1.19 J/m², as the mean of its two sides.", "The remaining notes are on the crystal's structure and ground state.", "In its magnetic order, a distortion shifts atoms by up to 0.02 Å, which is averaged out in the structure that is given.", "Without a U, the gap in r²SCAN of a compound with moments on an open d shell can be several times too narrow."]}, "run_times": {"this_property": ["The learned potential PET-OMat, first guess at the structure, which DFT may not use (28 atoms): 13 s on 4 vCPUs (AMD EPYC).", "The learned potential PET-OMat, screening and relaxations of candidate slabs, 4 runs: from 1.7 min (at most 96 atoms, 1 face) to 13 min (at most 194 atoms, 6 faces) on 16 vCPUs (AMD EPYC), summing to 23 min.", "r²SCAN single point, 27 runs (spin-polarised): from 26 s (28 atoms, 5×5×5 k-mesh) to 20 min (84 atoms, 60 k-points, cell with vacuum) on 16 vCPUs, summing to 2.7 h.", "r²SCAN single point, 5 runs (140 atoms, spin-polarised, cell with vacuum): from 13 min (60 k-points) to 28 min (49 k-points) on 32 vCPUs (Intel Xeon), summing to 1.7 h.", "r²SCAN relaxation in a fixed cell, 14 runs (spin-polarised, cell with vacuum): from 65 s (56 atoms, 16 k-points, 7 steps) to 16 min (84 atoms, 49 k-points, 5 steps) on 16 vCPUs, summing to 99 min.", "r²SCAN relaxation in a fixed cell, 3 runs (140 atoms, spin-polarised, cell with vacuum): from 15 min (28 k-points, 7 steps) to 19 min (25 k-points, 6 steps) on 32 vCPUs (Intel Xeon), summing to 49 min.", "HSE06 single point with band energies (28 atoms, 24 k-points, bands at 2 k-points, spin-polarised): 94 s on 16 vCPUs (Intel Xeon).", "PBEsol+U single point (28 atoms, 8 k-points, spin-polarised): 12 s on 4 vCPUs (Intel Xeon).", "HSE06 single point, 5 runs (spin-polarised): from 66 s (28 atoms, 24 k-points) to 38 min (84 atoms, 8 k-points, cell with vacuum) on 16 vCPUs, summing to 92 min.", "HSE06 single point (84 atoms, 8 k-points, spin-polarised, cell with vacuum): 20 min on 32 vCPUs (Intel Xeon).", "r²SCAN single point with band energies (28 atoms, 24 k-points, bands at 1 k-point, spin-polarised): 29 s on 4 vCPUs (Intel Xeon).", "r²SCAN single point with band energies, 4 runs (spin-polarised): from 13 s (28 atoms, 64 k-points, bands at 1 k-point) to 65 min (140 atoms, 16 k-points, bands at 20 k-points, cell with vacuum) on 16 vCPUs, summing to 84 min.", "r²SCAN single point with band energies, 2 runs (140 atoms, 60 k-points, bands at 22 k-points, spin-polarised, cell with vacuum): 27 to 33 min each on 32 vCPUs (Intel Xeon).", "HSE06 single point, unfinished (56 atoms, 16 k-points, spin-polarised, cell with vacuum): 5.0 h on 16 vCPUs (Intel Xeon).", "Together these used 326 vCPU-hours.", "These runs were for 6 cuts of its faces together."]}}